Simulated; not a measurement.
{"formula": "KNd2NbO6", "space_group": "C2/m", "property": "elastic stiffness", "method": {"name": "r²SCAN, from the stresses under strains of about 1% with the atoms relaxed, at 0 K", "program": "our DFT code", "known_error": "In our tests of r²SCAN on semiconductors and insulators without moments, the bulk modulus was typically 6% from the measured one (167 crystals), and the shear modulus 4%, mostly too high (57)."}, "notes": ["The constants are the independent ones, in Voigt's notation, with x along a and y in the plane of a and b.", "The first three moduli are a polycrystal's, as Hill's means of Reuss's and Voigt's bounds, and they give the sound speeds and the Debye temperature. The hydrostatic bulk modulus is a single crystal's, in the limit of zero pressure. The minimum conductivity is Cahill's estimate of what vibrations alone would carry in the same solid fully disordered, at high temperature, and isn't the crystal's.", "An elastically stable crystal can still have unstable vibrations.", "With 4f held in the core, any softening from those electrons' order or their response to a strain is left out. In our tests on 19 such crystals of trivalent lanthanides, eight of them elements, the bulk modulus was typically 4% from the measured one.", "The remaining notes are on the crystal's structure and ground state.", "Nd is calculated as trivalent, with its 4f electrons held in the core, so their moment and levels are left out. Its PAW file is pslibrary's, regenerated with an added f projector that was set by agreement with VASP.", "The gap in r²SCAN is usually too narrow, but the 4f levels that are left out, above all Pr's and Tb's, can really lie inside a wide gap, and make the real one narrower still."], "values": {"bulk_modulus_GPa": 109, "shear_modulus_GPa": 52.9, "young_modulus_GPa": 136, "poisson_ratio": 0.29, "elastically_stable": true, "elastic_constants_GPa": {"C11": 214, "C12": 52.2, "C13": 67.8, "C22": 229, "C23": 64.7, "C33": 171, "C44": 48.8, "C55": 44.4, "C66": 38.6, "C15": 7.1, "C25": -3.4, "C35": 3.3, "C46": -2.1}, "density_g_per_cm3": 5.66, "hydrostatic_bulk_modulus_GPa": 108, "bulk_modulus_bounds_GPa": [108, 109], "shear_modulus_bounds_GPa": [50.8, 55.0], "universal_anisotropy_index": 0.42, "bulk_over_shear_modulus": 2.06, "young_moduli_along_x_y_z_GPa": [182, 200, 139], "linear_compressibilities_along_x_y_z_per_TPa": [2.87, 2.66, 3.7], "longitudinal_sound_speed_km_per_s": 5.63, "transverse_sound_speed_km_per_s": 3.06, "mean_sound_speed_km_per_s": 3.41, "debye_temperature_K": 410, "minimum_lattice_thermal_conductivity_W_per_m_K": 1.1}, "structure": {"cell": {"a": 12.594, "b": 5.717, "c": 8.751, "beta": 105.9}, "sites": [["K", "4i", 0.1151, 0, 0.4794], ["Nd", "4i", 0.1296, 0, 0.9293], ["Nd", "4i", 0.4111, 0, 0.7958], ["Nb", "4i", 0.3415, 0, 0.298], ["O", "4g", 0, 0.2507, 0], ["O", "4i", 0.325, 0, 0.5], ["O", "8j", 0.0483, 0.2676, 0.7071], ["O", "8j", 0.2359, 0.2331, 0.168]], "relaxed_in": "r²SCAN", "starting_structure": "a calculated one from the Materials Project"}, "ground_state": {"method": "r²SCAN", "program": "our DFT code", "energy_above_hull_meV_per_atom": 0, "magnetic_order_without_4f_moments": "none"}, "run_times": {"this_property": ["Our DFT code, r²SCAN relaxation in a fixed cell for the elastic constants, 9 runs (20 atoms, 72 k-points): from 17 s (4 steps) to 33 s (5 steps) on 16 vCPUs (AMD EPYC), summing to 3.9 min."]}}